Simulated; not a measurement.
{"formula": "Ag6GeO4(SO4)", "space_group": "I4_1/amd", "property": "core-level shift in X-ray photoemission", "of": {"line": "Ag 3d", "reference": "silver, in space group 225"}, "method": {"name": "r²SCAN without spin–orbit coupling, with a core electron lifted to the Fermi level on one atom in a supercell of 128 atoms, and the valence electrons relaxed (ΔSCF). Our own script subtracts the reference crystal's result", "program": "VASP 6.6.1", "known_error": "In our tests on 43 lines of metals it missed the measured shifts by 0.3 eV on average, and Pd's and Pt's in intermetallics were about 0.6 too high."}, "notes": ["The sites of Ag are numbered as the structure lists them, and a value without a site is the mean over its atoms.", "A positive shift is a higher binding energy than the reference's. The initial-state part is from the level's depth in the ground state, and the screening part is positive where the hole is screened less well than in the reference. Satellites, vibrations and surfaces are left out.", "The level's depth is from the crystal's own cell, and the screening part from two runs of the supercell with the same settings, with the hole and without. There the hole's atom is a species of its own, and the others may have softer PAW files.", "The reference was calculated at its measured structure.", "The remaining notes are on the crystal's structure and ground state.", "r²SCAN puts Cu's and Ag's filled d levels too high, so such a compound's gap is typically 0.8 to 1.5 eV too narrow, and can close."], "values": {"binding_energy_from_the_fermi_level_eV": 367.24, "binding_energy_shift_eV": -1.06, "initial_state_part_eV": -1.8, "screening_part_eV": 0.74, "binding_energy_from_the_fermi_level_by_site_eV": {"Ag1": 367.31, "Ag2": 367.21}, "binding_energy_shift_by_site_eV": {"Ag1": -0.99, "Ag2": -1.09}, "initial_state_part_by_site_eV": {"Ag1": -2.03, "Ag2": -1.69}, "screening_part_by_site_eV": {"Ag1": 1.04, "Ag2": 0.6}, "counted_from": "the Fermi level", "reference_counted_from": "the Fermi level"}, "structure": {"origin_choice": 2, "cell": {"a": 6.981, "c": 18.296}, "sites": [["Ag", "8e", 0, 0.25, 0.1076], ["Ag", "16f", 0.2096, 0, 0], ["Ge", "4a", 0, 0.75, 0.125], ["S", "4b", 0, 0.25, 0.375], ["O", "16h", 0, 0.0413, 0.8209], ["O", "16h", 0, 0.0758, 0.4217]], "relaxed_in": "r²SCAN", "starting_structure": "a measured one from the Crystallography Open Database"}, "ground_state": {"method": "r²SCAN", "program": "our DFT code", "energy_above_hull_meV_per_atom": 0, "magnetic_order": "none"}, "run_times": {"this_property": ["VASP, r²SCAN ground state with its core levels, 2 runs: 19 s (1 atom, 23×23×23 k-mesh) and 12 min (32 atoms, 200 k-points) on 16 vCPUs.", "VASP, r²SCAN ΔSCF core-level binding energy from a ground state and a core-hole run, 3 runs: from 3.0 min (27 atoms, 4×4×4 k-mesh) to 53 min (128 atoms, 18 k-points) on 16 vCPUs (AMD EPYC), summing to 1.8 h.", "Together these used 32 vCPU-hours.", "Its runs, timed or not, include those on its reference."]}}